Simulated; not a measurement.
{"formula": "WRu7", "space_group": "P-6m2", "property": "dilute substitutional solute", "of": {"solute": "Cu"}, "method": {"name": "r²SCAN supercell, relaxed in a fixed cell and corrected for its strain", "program": "dft", "known_error": "In pure non-magnetic metals, plain r²SCAN missed 22 measured heats of solution by 0.13 eV on average and up to 0.5, 32 changes of volume by 0.6 Å³ and up to 3.8, with transition metals' the worst, and 18 bindings with a vacancy by 0.07 eV and up to 0.2, and all three heats at saturation were 0.3 to 0.7 eV too high; no compound was checked."}, "notes": ["One atom of Cu took the place of one of Ru or W in a supercell of 48 atoms that repeats every 9.4 Å, and the atoms were relaxed in the fixed cell. Each of four unlike sites was calculated.", "No site between the atoms was calculated. Each relaxation kept its starting symmetry, so a lower form with less would have been missed. Zero-point motion and the entropy of vibrations are left out.", "An element's sites are numbered in the order in which the structure lists them.", "The values leave out spin–orbit coupling."], "values": {"replaces": "Ru", "site": ["Ru", "3j", 0.4966, 0.5034, 0], "heat_of_solution_from_its_element_eV": 0.69, "chemical_potential_of_the_replaced_atom_for_that_heat_from_its_element_eV": -0.01, "heat_of_solution_at_saturation_eV": 0.69, "change_of_volume_Å3_per_solute_atom": -1.4}, "structure": {"cell": {"a": 5.44, "c": 4.299}, "sites": [["W", "1a", 0, 0, 0], ["Ru", "1d", "1/3", "2/3", 0.5], ["Ru", "3j", 0.4966, 0.5034, 0], ["Ru", "3k", 0.8309, 0.1691, 0.5]], "relaxed_in": "r²SCAN", "starting_structure": "an ordered model of a disordered alloy, made by putting other elements into a structure from the Materials Project or the Crystallography Open Database and relaxing it with the learned potential PET-OMat"}, "ground_state": {"method": "r²SCAN", "program": "dft", "energy_above_hull_meV_per_atom": 0, "magnetic_order": "none"}, "notes_on_the_results": {"notes": ["Its heat of solution on Ru2 is 0.69 eV, counted from fcc Cu (space group Fm-3m). That is for the growth of the host that favours the solute most, with a chemical potential, counted from the element at 0 K, of −0.01 eV for Ru, in equilibrium with solid W₃Ru₁₃ from our own calculations. It would be 0.76 eV on Ru3, 1.12 eV on Ru1 and 1.52 eV on W, in the growth that favours each. So those differences aren't site preferences. In a growth in which the host is poorest in Ru, the Cu prefers the site of Ru2 to that of W by 0.94 eV. In a growth in which the host is poorest in W, the Cu prefers the site of Ru2 to that of W by 0.82 eV. None of the compounds of Cu that were calculated would form first in that growth, so the heat at saturation is the same. The higher that is, the less dissolves.", "Relaxing moves the nearest atoms: 10 Ru by under 0.01 Å on average; 2 W by 0.01 Å outwards on average. By the cell's stress and the host's bulk modulus, each atom of Cu would shrink the crystal by 1.4 Å³, or 11% of a mean atom's volume. The Cu has next to no moment."]}, "run_times": {"this_property": ["Choice of a supercell: 3 s on 16 vCPUs (AMD EPYC).", "r²SCAN single point, 8 runs: from 21 s (8 atoms, 1,296 k-points) to 4.2 min (48 atoms, 6×6×6 k-mesh) on 4 vCPUs, summing to 15 min.", "r²SCAN single point (48 atoms, 3×3×3 k-mesh, spin-polarised): 3.7 min on 16 vCPUs (Intel Xeon).", "r²SCAN single point, 2 runs (48 atoms, 6×6×6 k-mesh): 7 s each on one H100 GPU.", "r²SCAN relaxation in a fixed cell, 6 runs (48 atoms, 3×3×3 k-mesh): from 67 s (4 steps) to 4.1 min (5 steps) on 4 vCPUs, summing to 11 min.", "r²SCAN relaxation in a fixed cell, 2 runs (48 atoms, 3×3×3 k-mesh, 4 steps): 4 s each on one H100 GPU.", "Together these used 2.7 vCPU-hours and 22 s of an H100.", "Its runs, timed or not, include those on the perfect crystal, but not any shared ones behind its elements' energies and its competing phases."]}}